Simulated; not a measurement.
{"formula": "AuSi2As4", "space_group": "I-42m", "property": "plasma frequency and Fermi velocity", "method": {"name": "r²SCAN", "program": "The DFT code and BoltzTraP2 26.3.1", "known_error": "In our tests on 28 metals, its plasma frequencies missed the measured ones by 13% in the median and were mostly too high, most of all in the magnets Fe and FeSn, at 1.7 and 2.6 times the measured."}, "notes": ["BoltzTraP2 interpolated the bands from 153 irreducible k-points. The sums over the Fermi surface are at 300 K, without spin–orbit coupling. The plasma frequency is Drude's, unscreened. All electrons are taken to have one mean free path λ, which isn't calculated. Correlations that make electrons heavier are left out."], "structure": {"cell": {"a": 5.023, "c": 12.073}, "sites": [["Au", "2a", 0, 0, 0], ["Si", "4d", 0, 0.5, 0.25], ["As", "8i", 0.1956, 0.1956, 0.3749]], "relaxed_in": "r²SCAN", "starting_structure": "a calculated one from the Alexandria database"}, "values": {"plasma_frequency_eV": 3.37, "rms_fermi_velocity_1e5_m_per_s": 4.6, "resistivity_times_mean_free_path_1e-16_ohm_m2": 23.1, "lowest_plasma_frequency_eV": 2.12, "highest_plasma_frequency_eV": 3.84, "resistivity_times_mean_free_path_along_best_axis_1e-16_ohm_m2": 18.7, "resistivity_times_mean_free_path_along_worst_axis_1e-16_ohm_m2": 43.5}, "ground_state": {"method": "r²SCAN", "program": "dft", "energy_above_hull_meV_per_atom": 122, "magnetic_order": "none"}, "notes_on_the_results": {"notes": ["The plasma frequency is 3.84 eV in the ab plane and 2.12 along c, with a root mean square of 3.37. On their own k-mesh, these sums have 0.45 states per eV and atom at the Fermi level.", "The resistivity times λ is 18.7 × 10⁻¹⁶ Ω m² in the ab plane and 43.5 along c, with a harmonic mean of 23.1."]}, "run_times": {"this_property": ["r²SCAN single point with band energies, 2 runs (7 atoms, 288 k-points): 25 s (bands at 60 k-points) and 40 s (bands at 153 k-points) on 4 vCPUs (Intel Xeon).", "r²SCAN single point with band energies (7 atoms, 288 k-points, bands at 320 k-points): 14 s on 16 vCPUs (Intel Xeon).", "BoltzTraP2, band interpolation and Boltzmann transport, 2 runs (7 atoms, 3 bands): 3 s (60 irreducible k-points) and 3 s (153 irreducible k-points) on 4 vCPUs (Intel Xeon).", "Together these used 8.5 vCPU-minutes."]}}